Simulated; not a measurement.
{"formula": "VO2", "space_group": "Imm2", "property": "altermagnetism and spin splitting", "method": {"name": "r²SCAN+U (U = 1 eV on V)", "program": "dft", "known_error": "Its classing of a given order agreed with a second analysis for all 137 antiferromagnets in our tests, so it is as sure as the calculated order and structure."}, "notes": ["The remaining notes are on the crystal's structure and ground state.", "r²SCAN+U can choose the wrong magnetic order, or give one to a crystal that really has none.", "A U can give moments to a compound with one d electron that really has none, as it does the metal SrVO₃, and VO₂, whose ions really pair.", "With a U, an order of the d orbitals can distort a crystal far more than it really does."], "caution": "The crystal's structure or ground state is in some doubt; see the notes after the results.", "structure": {"cell": {"a": 3.789, "b": 8.419, "c": 8.45}, "sites": [["V", "2a", 0, 0, 0], ["V", "2a", 0, 0, 0.4049], ["V", "4d", 0, 0.2954, 0.7015], ["O", "2b", 0, 0.5, 0.5465], ["O", "2b", 0, 0.5, 0.848], ["O", "4d", 0, 0.1523, 0.1945], ["O", "4d", 0, 0.1556, 0.5311], ["O", "4d", 0, 0.1598, 0.8472]], "relaxed_in": "r²SCAN+U (U = 1 eV on V)", "starting_structure": "a calculated one from the Materials Project"}, "values": {"is_altermagnet": false, "largest_spin_moment_within_a_sphere_μB": 1.17, "best_other_order_less_best_altermagnet_meV_per_magnetic_atom": -318}, "ground_state": {"method": "r²SCAN+U", "program": "dft", "energy_above_hull_meV_per_atom": 29, "magnetic_order": "antiferromagnetic"}, "notes_on_the_results": {"notes": ["In the calculated order, spins are opposed in half of the V1–V3 pairs at 3.07 Å and in none of the V3–V3 pairs at 3.45 Å. An element's sites are numbered as they come in the structure. The real crystal's pattern can be another.", "It isn't an altermagnet, since a translation takes one spin's atoms to the other's, which makes the two spins' bands the same at every k-point. Of the orders that were searched, the best altermagnet lies 318 meV per magnetic atom higher. That compares the best order of each sort on the structure and k-points of the search's rougher runs, and so leaves out what each gains by relaxing.", "The remaining notes are on the crystal's structure and ground state.", "The crystal's relaxation began in space group I4/mmm with 12 atoms in the primitive cell, and didn't keep that symmetry.", "The crystal lies 29 meV per atom above another structure of this formula, one from our own calculations in space group P2_1/c.", "Another structure of this formula, a measured one (COD 3000344) in space group P2_1/c, lies 20 meV per atom below the crystal."]}}